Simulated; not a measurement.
{"formula": "NiSi2", "space_group": "Cmce", "property": "Bader charges", "method": {"name": "r²SCAN, with Bader's analysis of the density", "program": "our DFT code", "known_error": "In our tests on over 100 crystals, our DFT code's and VASP's mean charges of an element differed by 0.01 e in the median, and by about 0.3 e at most, in perchlorates, where our DFT code's match a calculation with all the electrons."}, "notes": ["Sites are numbered by element in the order of the structure's list, and are given only where an element's atoms differ by 0.05 e or more.", "A Bader charge is not an oxidation state: in a salt it's usually smaller, and in an alloy it also counts how the atoms share the space.", "Our own script averages the atoms' charges, and gives any maximum of the density on a bond between two like atoms of a non-metal or metalloid to those atoms.", "Electrons between the atoms, as in an electride, count as an atom's unless the density has a maximum there."], "values": {"mean_charges_e": {"Ni": -0.79, "Si": 0.4}, "charges_of_unlike_sites_e": {"Si1": 0.49, "Si2": 0.3}, "mean_basin_volumes_Å3": {"Ni": 12.3, "Si": 12.8}}, "structure": {"cell": {"a": 10.132, "b": 5.471, "c": 5.469}, "sites": [["Ni", "8d", 0.1206, 0, 0], ["Si", "8e", 0.25, 0.2435, 0.25], ["Si", "8f", 0, 0.1545, 0.344]], "relaxed_in": "r²SCAN", "starting_structure": "a calculated one from the Alexandria database"}, "ground_state": {"method": "r²SCAN", "program": "our DFT code", "energy_above_hull_meV_per_atom": 76, "magnetic_order": "none"}, "notes_on_the_results": {"notes": ["The remaining notes are on the crystal's structure and ground state.", "The crystal lies 76 meV per atom above another structure of this formula, a measured one (COD 1537763) in space group Fm-3m."]}, "run_times": {"this_property": ["Our DFT code, r²SCAN single point with Bader charges (12 atoms, 640 k-points): 14 s on 16 vCPUs (AMD EPYC)."]}}